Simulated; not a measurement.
{"formula": "Sr3Mn2TaO9", "space_group": "P-3m1", "property": "infrared spectrum", "method": {"name": "r²SCAN+U (U = 1.7 eV on Mn), from the harmonic vibrations at Γ and the Born charges, with those charges from Berry phases, and with the electronic permittivity in HSE06", "program": "dft", "known_error": "In our tests of r²SCAN on 200 measured infrared and Raman lines of 41 crystals, half of the frequencies were within 1.6% and nine in ten within 7%, soft ones worst, but no intensity was compared with a measurement; none of those tests was on a magnet."}, "notes": ["In our tests HSE06's electronic permittivity was 5% below the measured one in MnO, and 7 to 25% below PBEsol+U's in four oxides.", "By symmetry, the optical modes are 4A1g + 5Eg, seen in Raman spectra alone; 7A2u + 9Eu, seen in infrared spectra alone; and 2A1u + A2g, seen in neither.", "Only a few kinds of bond are examined in naming a mode's motion, so it may also stretch others.", "The magnetic order has less symmetry than the atoms, and the modes are averaged over its domains, so any splitting that it causes is left out.", "The lines are at their harmonic, transverse frequencies. Stability away from Γ wasn't calculated. Intensities are areas, averaged over directions and for a mole of the formula as it's written. A relative one has the largest as 100, and is null where symmetry forbids the line. Brackets give the direction of the field that is absorbed. Only the main shares of the kinetic energy are given.", "The values leave out spin–orbit coupling.", "The remaining notes are on the crystal's structure and ground state.", "In our tests on oxides, the gap in r²SCAN with a U missed measured ones by 0.5 eV on average, and was about as often too wide as too narrow.", "r²SCAN+U can choose the wrong magnetic order, or give one to a crystal that really has none."], "caution": "The crystal's structure or ground state is in some doubt; see the notes after the results.", "values": {"infrared_active_lines": 16, "strongest_line_cm-1": 581, "its_intensity_km_per_mol": 5965, "total_intensity_km_per_mol": 23285, "highest_polar_longitudinal_frequency_cm-1": 788, "lines": [{"frequency_cm-1": 115, "symmetry": "Eu (⊥ c)", "relative_intensity": 2, "raman_active": false, "kinetic_energy": "Sr 71%, Ta 17%"}, {"frequency_cm-1": 118, "symmetry": "Eg", "relative_intensity": null, "raman_active": true, "kinetic_energy": "O 47%, Sr 47%"}, {"frequency_cm-1": 119, "symmetry": "A2u (∥ c)", "relative_intensity": 0, "raman_active": false, "kinetic_energy": "Sr 84%, Ta 16%"}, {"frequency_cm-1": 122, "symmetry": "A1g", "relative_intensity": null, "raman_active": true, "kinetic_energy": "Sr 97%"}, {"frequency_cm-1": 128, "symmetry": "A1u", "relative_intensity": null, "raman_active": false, "kinetic_energy": "O 100%"}, {"frequency_cm-1": 133, "symmetry": "Eu (⊥ c)", "relative_intensity": 8, "raman_active": false, "kinetic_energy": "Sr 57%, O 36%"}, {"frequency_cm-1": 139, "symmetry": "A2g", "relative_intensity": null, "raman_active": false, "kinetic_energy": "O 100%"}, {"frequency_cm-1": 140, "symmetry": "Eg", "relative_intensity": null, "raman_active": true, "kinetic_energy": "Sr 52%, O 47%"}, {"frequency_cm-1": 145, "symmetry": "A2u (∥ c)", "relative_intensity": 11, "raman_active": false, "kinetic_energy": "Sr 66%, O 20%"}, {"frequency_cm-1": 152, "symmetry": "Eu (⊥ c)", "relative_intensity": 7, "raman_active": false, "kinetic_energy": "O 55%, Sr 30%, Mn 15%"}, {"frequency_cm-1": 254, "symmetry": "A2u (∥ c)", "relative_intensity": 12, "raman_active": false, "kinetic_energy": "Ta 46%, O 38%"}, {"frequency_cm-1": 257, "symmetry": "Eu (⊥ c)", "relative_intensity": 49, "raman_active": false, "kinetic_energy": "O 50%, Ta 45%"}, {"frequency_cm-1": 270, "symmetry": "A1u", "relative_intensity": null, "raman_active": false, "kinetic_energy": "O 100%"}, {"frequency_cm-1": 274, "symmetry": "Eu (⊥ c)", "relative_intensity": 4, "raman_active": false, "kinetic_energy": "O 99%"}, {"frequency_cm-1": 317, "symmetry": "A2u (∥ c)", "relative_intensity": 49, "raman_active": false, "kinetic_energy": "Mn 54%, O 45%"}, {"frequency_cm-1": 334, "symmetry": "Eu (⊥ c)", "relative_intensity": 60, "raman_active": false, "kinetic_energy": "Mn 57%, O 41%"}, {"frequency_cm-1": 342, "symmetry": "A1g", "relative_intensity": null, "raman_active": true, "kinetic_energy": "Mn 77%, O 21%"}, {"frequency_cm-1": 358, "symmetry": "Eg", "relative_intensity": null, "raman_active": true, "kinetic_energy": "Mn 83%, O 17%"}, {"frequency_cm-1": 387, "symmetry": "Eu (⊥ c)", "relative_intensity": 0, "raman_active": false, "kinetic_energy": "O 93%"}, {"frequency_cm-1": 416, "symmetry": "A2u (∥ c)", "relative_intensity": 14, "raman_active": false, "kinetic_energy": "O 80%", "motion": "stretches Mn–O"}, {"frequency_cm-1": 418, "symmetry": "Eg", "relative_intensity": null, "raman_active": true, "kinetic_energy": "O 89%"}, {"frequency_cm-1": 440, "symmetry": "A2u (∥ c)", "relative_intensity": 6, "raman_active": false, "kinetic_energy": "O 98%"}, {"frequency_cm-1": 454, "symmetry": "A1g", "relative_intensity": null, "raman_active": true, "kinetic_energy": "O 81%, Mn 18%"}, {"frequency_cm-1": 486, "symmetry": "Eu (⊥ c)", "relative_intensity": 0, "raman_active": false, "kinetic_energy": "O 95%", "motion": "stretches Mn–O"}, {"frequency_cm-1": 581, "symmetry": "Eu (⊥ c)", "relative_intensity": 100, "raman_active": false, "kinetic_energy": "O 98%", "motion": "stretches Mn–O and Ta–O"}, {"frequency_cm-1": 591, "symmetry": "A2u (∥ c)", "relative_intensity": 67, "raman_active": false, "kinetic_energy": "O 98%", "motion": "stretches Ta–O and Mn–O"}, {"frequency_cm-1": 625, "symmetry": "Eg", "relative_intensity": null, "raman_active": true, "kinetic_energy": "O 100%", "motion": "stretches Ta–O and Mn–O"}, {"frequency_cm-1": 865, "symmetry": "A1g", "relative_intensity": null, "raman_active": true, "kinetic_energy": "O 98%", "motion": "stretches Ta–O and Mn–O"}]}, "structure": {"cell": {"a": 5.527, "c": 6.793}, "sites": [["Sr", "1a", 0, 0, 0], ["Sr", "2d", "1/3", "2/3", 0.3197], ["Mn", "2d", "1/3", "2/3", 0.8409], ["Ta", "1b", 0, 0, 0.5], ["O", "3e", 0.5, 0, 0], ["O", "6i", 0.1676, 0.8324, 0.6683]], "relaxed_in": "r²SCAN+U (U = 1.7 eV on Mn)", "starting_structure": "a calculated one from the Alexandria database"}, "ground_state": {"method": "r²SCAN+U", "program": "dft", "energy_above_hull_meV_per_atom": 0, "magnetic_order": "antiferromagnetic"}, "notes_on_the_results": {"notes": ["The Born charges, as means over directions and each element's atoms, are 2.54 for Sr, 4.10 for Mn, 8.71 for Ta and −2.73 for O. A line's dipole needn't follow from the mean Born charges, since their principal values run from −6.51 to −0.61 for O.", "The remaining notes are on the crystal's structure and ground state.", "In its magnetic order, a distortion strains the crystal by up to 2.6% and shifts atoms by up to 0.06 Å, which is averaged out in the structure that is given."]}, "run_times": {"this_property": ["r²SCAN+U finite-difference Γ-point phonons with their ground state (30 atoms, 72 k-points, spin-polarised): 8.6 min on 16 vCPUs (AMD EPYC).", "r²SCAN+U single point with Berry-phase polarisation, 28 runs (30 atoms, 168 k-points, spin-polarised): 24 s to 2.0 min each on 16 vCPUs (AMD EPYC), summing to 42 min.", "HSE06 single point (30 atoms, 24 k-points, spin-polarised): 53 s on 16 vCPUs (AMD EPYC).", "HSE06 DFPT permittivity and Born charges with their ground state (30 atoms, 24 k-points, further k-points of its own for the field's response, spin-polarised): 20 min on 32 vCPUs (AMD EPYC).", "Together these used 24 vCPU-hours."]}}